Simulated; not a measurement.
{"formula": "C14H6CrO6S", "space_group": "P-1", "property": "Bader charges", "method": {"name": "r²SCAN+rVV10, with Bader's analysis of the density", "program": "our DFT code", "known_error": "In our tests on over 100 crystals, our DFT code's and VASP's mean charges of an element differed by 0.01 e in the median, and by about 0.3 e at most, in perchlorates, where our DFT code's match a calculation with all the electrons."}, "notes": ["Sites are numbered by element in the order of the structure's list, and are given only where an element's atoms differ by 0.05 e or more.", "A Bader charge is not an oxidation state: in a salt it's usually smaller, and in an alloy it also counts how the atoms share the space.", "Our own script averages the atoms' charges, and gives any maximum of the density on a bond between two like atoms of a non-metal or metalloid to those atoms."], "caution": "The crystal's structure or ground state is in some doubt; see the notes after the results.", "structure": {"cell": {"a": 6.668, "b": 9.332, "c": 11.113, "alpha": 94.12, "beta": 99.63, "gamma": 99.45}, "sites": [["Cr", "2i", 0.1726, 0.1984, 0.3782], ["H", "2i", 0.138, 0.1761, 0.9068], ["H", "2i", 0.1839, 0.402, 0.8021], ["H", "2i", 0.2695, 0.679, 0.8221], ["H", "2i", 0.3584, 0.9122, 0.9567], ["H", "2i", 0.3646, 0.6755, 0.2755], ["H", "2i", 0.4127, 0.9102, 0.1826], ["C", "2i", 0.1105, 0.8847, 0.6602], ["C", "2i", 0.0928, 0.3824, 0.3672], ["C", "2i", 0.1815, 0.2831, 0.9579], ["C", "2i", 0.173, 0.2172, 0.5437], ["C", "2i", 0.2068, 0.4074, 0.9011], ["C", "2i", 0.207, 0.2905, 0.0875], ["C", "2i", 0.2578, 0.0163, 0.3971], ["C", "2i", 0.2614, 0.5461, 0.9718], ["C", "2i", 0.2895, 0.5491, 0.1], ["C", "2i", 0.2893, 0.6797, 0.921], ["C", "2i", 0.3443, 0.678, 0.1771], ["C", "2i", 0.3412, 0.8094, 0.9967], ["C", "2i", 0.3696, 0.8083, 0.1241], ["C", "2i", 0.4472, 0.3011, 0.3985], ["O", "2i", 0.0459, 0.4953, 0.3653], ["O", "2i", 0.1751, 0.2265, 0.6482], ["O", "2i", 0.263, 0.4216, 0.1539], ["O", "2i", 0.285, 0.928, 0.6883], ["O", "2i", 0.3092, 0.9064, 0.4117], ["O", "2i", 0.3908, 0.6293, 0.5905], ["S", "2i", 0.1668, 0.1422, 0.162]], "relaxed_in": "r²SCAN+rVV10", "starting_structure": "a measured one from the Crystallography Open Database"}, "values": {"mean_charges_e": {"Cr": 1.25, "H": 0.1, "C": 0.38, "O": -1.2, "S": 0.11}, "charges_of_unlike_sites_e": {"H1": 0.11, "H2": 0.14, "H3": 0.08, "H4": 0.06, "H5": 0.11, "H6": 0.09, "C1": 0.93, "C2": 0.95, "C3": 0.03, "C4": 0.89, "C5": -0.02, "C6": 0.19, "C7": 0.94, "C8": 0.01, "C9": 0.43, "C10": -0.03, "C11": 0.03, "C12": -0.01, "C13": -0.02, "C14": 0.95, "O1": -1.2, "O2": -1.23, "O3": -1.17, "O4": -1.21, "O5": -1.2, "O6": -1.2}, "mean_basin_volumes_Å3": {"Cr": 8.2, "H": 6.5, "C": 10.3, "O": 18.4, "S": 27.3}}, "ground_state": {"method": "r²SCAN+rVV10", "program": "our DFT code", "energy_above_hull_meV_per_atom": 350, "magnetic_order": "none"}, "notes_on_the_results": {"notes": ["The remaining notes are on the crystal's structure and ground state.", "The crystal's relaxation moved far from the starting structure.", "Its volume ends 7% smaller than in the measured structure from which it began. The calculation leaves out thermal and zero-point expansion.", "In our tests on crystals of molecules, so narrow a gap in r²SCAN+rVV10 was typically 25 to 40% narrower than HSE06's."]}, "run_times": {"this_property": ["Our DFT code, r²SCAN+rVV10 single point with Bader charges (56 atoms, 72 k-points): 53 s on 16 vCPUs (Intel Xeon)."]}}